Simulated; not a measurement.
{"formula": "SrAg4F12", "space_group": "Im-3m", "property": "magnetic ground state among collinear orders", "method": {"name": "r²SCAN", "program": "dft", "known_error": "On oxides and halides that come out as metals without a U in our tests, it told rightly whether a magnet has a net moment or is an antiferromagnet in 25 of 44, and gave moments to 32 of 38 that have no magnetic order. Its competing phases and elements may have used one too. Put on one zero, their energies agreed within 0.13 meV per atom in nine of ten, but about one magnetic run in fifty ended in another state."}, "caution": "Some of these results are doubtful; see the notes after them.", "values": {"magnetic_order": "none", "kind_of_order_is_decided_in_this_method": true, "net_moment_μB_per_formula_unit": 0.0, "list_of_orders": [{"order": "parallel spins", "energy_meV_per_magnetic_atom": -2.6}, {"order": "no moments", "energy_meV_per_magnetic_atom": 0}]}, "structure": {"cell": {"a": 8.345}, "sites": [["Ag", "8c", 0.25, 0.25, 0.25], ["Sr", "2a", 0, 0, 0], ["F", "24h", 0, 0.2308, 0.2308]], "relaxed_in": "r²SCAN", "starting_structure": "a calculated one from the Alexandria database"}, "ground_state": {"method": "r²SCAN", "program": "dft", "energy_above_hull_meV_per_atom": 36}, "notes_on_the_results": {"notes": ["By their coarse meshes of k-points, the list's energies can be several meV off.", "The crystal's relaxation began in space group Im-3 with 17 atoms in the primitive cell, and ended within 0.03 Å of the higher symmetry of space group Im-3m.", "This is the lowest state found from five collinear starts. The list's distances and energies, per Ag, are from rougher runs with fewer k-points, on the structure relaxed from parallel spins. With the two compared states relaxed and with the full k-points, the lowest of them loses its moments.", "By the formula's charges, there are holes on its Ag or its anions, which r²SCAN may spread too far. So the real crystal may have moments or a gap, as most other salts with such holes do in our calculations."]}}